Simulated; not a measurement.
{"formula": "MnNi2Rh3", "space_group": "Cmmm", "property": "magnetic ground state among collinear orders", "method": {"name": "r²SCAN", "program": "dft", "known_error": "On metals of V to Ni other than oxides and halides in our tests, it told rightly whether a magnet has a net moment or is an antiferromagnet in 82 of 96, made strong magnets' net moments 14% too large on average, and gave moments to 13 of 22 that have no magnetic order. Its competing phases and elements may have used any of our builds. Put on one zero, their energies agreed within 0.13 meV per atom in nine of ten, but about one magnetic run in fifty ended in another state."}, "notes": ["The moments are spins alone, and a site's is that within a sphere whose radius is about 0.4 of its atom's shortest bond.", "A label such as Rh1 counts that element's sites, in the structure's order.", "Plain r²SCAN's moments in the antiferromagnetic metals that we tested were about right where the measured ones are large, but 1 to 2 μB too high where those are about 2 μB or less. Plain r²SCAN also gives moments, small or large, to many metals that have no magnetic order."], "caution": "Some of these results are doubtful; see the notes after them.", "values": {"magnetic_order": "antiferromagnetic", "kind_of_order_is_decided_in_this_method": true, "net_moment_μB_per_formula_unit": 0.0, "site_moments_μB": {"Mn": [3.56, -3.56], "Ni": [0.65, -0.65], "Rh1": [0.23, -0.23], "Rh2": [0.08, -0.08]}, "list_of_orders": [{"order": "the ground state's order (spins opposed in none of the Mn–Mn pairs at 3.54 Å, none at 3.77 Å and all at 5.97 Å)", "energy_meV_per_magnetic_atom": -10.8}, {"order": "parallel spins", "energy_meV_per_magnetic_atom": 0}, {"order": "spins opposed in all of the Mn–Mn pairs at 3.54 Å, all at 3.77 Å and half at 5.97 Å", "energy_meV_per_magnetic_atom": 24}, {"order": "spins opposed in all of the Mn–Mn pairs at 3.54 Å, none at 3.77 Å and none at 5.97 Å", "energy_meV_per_magnetic_atom": 36}]}, "structure": {"cell": {"a": 3.758, "b": 11.368, "c": 3.563}, "sites": [["Mn", "2a", 0, 0, 0], ["Ni", "4i", 0, 0.3313, 0], ["Rh", "2c", 0.5, 0, 0.5], ["Rh", "4j", 0, 0.1696, 0.5]], "relaxed_in": "r²SCAN", "starting_structure": "a calculated one from the Alexandria database"}, "ground_state": {"method": "r²SCAN", "program": "dft", "energy_above_hull_meV_per_atom": 44}, "notes_on_the_results": {"notes": ["By their coarse meshes of k-points, the list's energies can be several meV off.", "Spins are opposed in all of the Ni–Ni pairs at 2.64 Å and in none of the Mn–Ni pairs at 2.68 Å. The spins form (010) layers 1.9 Å apart, three up and three down.", "This is the lowest state found from six collinear starts. The list's distances and energies, per Mn or Ni atom, are from rougher runs with fewer k-points, on the structure relaxed from parallel spins. With the two compared states relaxed and with the full k-points, this state lies 7.9 meV per Mn or Ni atom below the state whose large Mn spins are parallel. The list leaves out further states, from +40 up."]}}